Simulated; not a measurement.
{"formula": "Zr6AuIn", "space_group": "Pm-3", "property": "phonon-limited electrical resistivity", "method": {"name": "Harmonic phonons and their coupling to the electrons by linear response in PBEsol, with spin–orbit coupling, and then the Boltzmann equation, whose result our own script scales to the converged plasma energy", "program": "dft", "known_error": "In our tests on 16 heavy metals it gave 0.6 to 1.3 times the measured resistivities, and typically 0.85 times."}, "notes": ["The mesh of phonons stands for a supercell 16 Å wide. The electrons' smearing of 0.4 eV, with which the phonons were calculated, can hide a weak charge-density wave. For the sums over the Fermi surface, the phonons and their coupling were interpolated onto a much denser mesh.", "The wire is a square one along an edge of the cubic cell, whose walls scatter every electron diffusely. Wires in other directions may differ: in our two tests on cubic metals, they gave up to 7% more in NiAl, and about twice as much in ReO₃.", "In our tests on 19 superconductors, which were without spin–orbit coupling, λ in PBEsol missed the value inferred from experiment by a factor of 1.4 on average.", "It's in PBEsol since we don't run r²SCAN's linear response with spin–orbit coupling."], "caution": "Some of these results are doubtful; see the notes after them.", "values": {"resistivity_300K_microohm_cm": 41, "resistivity_rise_300K_percent_per_K": 0.36, "resistivity_77K_microohm_cm": 6.7, "resistivity_of_8nm_wire_along_best_of_three_axes_300K_microohm_cm": 60, "current_weighted_mean_free_path_300K_nm": 5.6, "drude_lifetime_300K_fs": 11, "electronic_thermal_conductivity_by_wiedemann_franz_300K_W_per_m_K": 18, "plasma_energy_eV": 3.3, "root_mean_square_fermi_speed_1e6_m_per_s": 0.32, "states_of_both_spins_at_fermi_level_per_eV_per_atom": 0.85, "electron_phonon_coupling_lambda": 0.4, "transport_electron_phonon_coupling": 0.39, "phonon_energy_below_which_half_of_the_transport_coupling_lies_meV": 16, "phonon_energy_below_which_half_of_the_resistivity_at_77K_lies_meV": 15}, "structure": {"cell": {"a": 5.565}, "sites": [["Zr", "6f", 0.2454, 0, 0.5], ["Au", "1a", 0, 0, 0], ["In", "1b", 0.5, 0.5, 0.5]], "relaxed_in": "r²SCAN", "starting_structure": "a calculated one from the Alexandria database"}, "ground_state": {"method": "r²SCAN", "program": "dft", "energy_above_hull_meV_per_atom": 1, "magnetic_order": "none"}, "notes_on_the_results": {"notes": ["The values aren't for the structure given, but for the one to which it relaxes again in PBEsol without spin–orbit coupling, where its volume is 3.5% smaller.", "In μΩ cm, the resistivity is 1207 times the transport coupling, λ_tr, over the square of the plasma energy in eV, times 0.96 for how fully 300 K excites the phonons, and times 0.98 for the rest: the current favours the states that scatter least, and the bands change within kT of the Fermi level. The rise with temperature and the value at 77 K are by Ziman's formula, which at 77 K lay 10 to 80% above the full Boltzmann equation in our tests.", "The mean free path isn't scaled to the converged plasma energy, and its convergence with the mesh for the Fermi surface wasn't checked. With an eighth of the points on the mesh for the Fermi surface, the resistivity comes out 1% lower, and the wire's differs by 1%. The full mesh's density of states is within 3% of the converged one. The phonons' own mesh wasn't refined. The phonons were calculated directly at none of the wavevectors that would double the primitive cell, so an instability there could be missed."]}, "run_times": {"this_property": ["PBEsol single point, 2 runs (8 atoms): 6 s (54 k-points) and 14 s (9×9×9 k-mesh) on 4 vCPUs (Intel Xeon).", "PBEsol relaxation (8 atoms, 250 k-points, 5 steps): 10 s on 4 vCPUs (Intel Xeon).", "PBEsol+SOC DFPT electron–phonon coupling with its ground state, Boltzmann resistivity and Eliashberg equations (8 atoms, 6×6×6 k-mesh, 3×3×3 q-mesh, 16×16×16 fine k- and q-mesh): 19 min on 60 vCPUs (AMD EPYC).", "Together these used 20 vCPU-hours."]}}